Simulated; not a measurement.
{"formula": "K2CaMnBr6", "space_group": "R-3", "property": "refractive index and optical absorption", "method": {"name": "r²SCAN+U+rVV10 by independent particles, moved to HSE06's gap, without excitons, local fields, phonons or spin–orbit coupling", "program": "dft", "known_error": "We have no test on magnets, and in our tests on 54 other crystals with direct gaps over 1.2 eV, it missed the refractive index measured below the gap by 3% on average."}, "notes": ["In a magnet one shift for all transitions is crude, and those within an ion's own shell, which colour many such crystals, are missing.", "The onsets share the error of HSE06's gap. We have no test on such salts of divalent manganese, and in our tests on ten ionic halides without moments, to which it gave 4 to 6 eV, HSE06 was 1.1 to 2.6 eV narrower than the measured band gap.", "The remaining notes are on the crystal's structure and ground state.", "In our tests on five chlorides and bromides, the gap in r²SCAN with a U was up to 1.5 eV too narrow.", "r²SCAN+U+rVV10 can choose the wrong magnetic order, or give one to a crystal that really has none."], "values": {"refractive_index_at_long_wavelengths": 1.77, "electronic_permittivity": 3.12, "refractive_index_at_589_nm": 1.8, "refractive_index_at_589_nm_by_polarisation": {"across c": 1.8, "along c": 1.79}, "birefringence_at_long_wavelengths": 0.011, "birefringence_at_589_nm": 0.012, "abbe_number": 32, "onset_of_direct_absorption_at_1_per_μm_eV": 5.27, "onset_above_band_gap_eV": 0.08, "onset_of_direct_absorption_at_10_per_μm_eV": 5.71, "direct_absorption_at_589_nm_per_μm": 0, "efficiency_of_an_ideal_solar_cell_0.5_μm_thick_by_direct_absorption_percent": 0.0}, "structure": {"cell": {"a": 7.709, "c": 18.293}, "sites": [["K", "6c", 0, 0, 0.2649], ["Ca", "3a", 0, 0, 0], ["Mn", "3b", 0, 0, 0.5], ["Br", "18f", 0.0145, 0.4259, 0.2491]], "relaxed_in": "r²SCAN+U+rVV10 (U = 1.7 eV on Mn)", "starting_structure": "a calculated one from the Alexandria database"}, "ground_state": {"method": "r²SCAN+U+rVV10", "program": "dft", "energy_above_hull_meV_per_atom": 38, "magnetic_order": "antiferromagnetic"}, "notes_on_the_results": {"notes": ["Every transition is moved up by 0.70 eV, which makes the least direct gap 5.22 eV, as in HSE06. The band gap in HSE06 is 5.20 eV, and without phonons nothing is absorbed between the two.", "The transition across r²SCAN+U+rVV10's least direct gap is forbidden or nearly so: its Kane energy 2|p|²/m is under 0.01 eV. The first transition at that point whose mean Kane energy is 1 eV or more lies 0.41 eV higher.", "Up to 12 eV, the mean ε₂, smoothed by 0.1 eV, has peaks of 2.8 at 6.5 eV and 4.9 at 7.9 eV.", "The remaining notes are on the crystal's structure and ground state.", "The spins lie 7.5 Å or more apart and hardly couple, so they would be paramagnetic at all but the lowest temperatures."]}, "run_times": {"this_property": ["HSE06 single point with band energies (20 atoms, 16 k-points, bands at 4 k-points, spin-polarised): 1.9 min on 16 vCPUs (AMD EPYC).", "r²SCAN+U+rVV10 single point with independent-particle optics (20 atoms, 64 k-points, 214 bands, k·p interpolation between the k-points, spin-polarised): 1.8 min on 16 vCPUs (Intel Xeon).", "r²SCAN+U+rVV10 single point with independent-particle optics (20 atoms, 64 k-points, 1 k-point for the optics, 80 empty bands, spin-polarised): 56 s on 16 vCPUs (Intel Xeon).", "Together these used 73 vCPU-minutes."]}}